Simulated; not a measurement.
{"formula": "La2YScO", "space_group": "P4/mmm", "property": "optical response and colour of a metal", "method": {"name": "r²SCAN+rVV10", "program": "dft", "known_error": "In our tests on 21 metals, its reflectance near 633 nm missed the measured one by 4 percentage points in the median, but by 19 to 28 in copper, TiN and AuAl₂, and in an earlier test by 38 in VN."}, "notes": ["The spectrum is that of independent particles, without local fields or spin–orbit coupling. The free electrons' damping isn't calculated, but taken as 0.1 eV. The transitions between bands are smeared by 0.1 eV, and their lifetimes, which would smooth peaks and dips, are left out.", "A reflectance is a flat surface's at normal incidence, and the colour is that of its mirror reflection in daylight. They and ε are means over polarisations. The film is free-standing and has that mean ε, and the sunlight is AM1.5G. The sphere is far smaller than the wavelength, and a value for a range is a mean over photon energy.", "r²SCAN+rVV10 misplaces the f levels of La, so the transitions from or to them are unreliable.", "The lowest plasmon is taken as the first energy at which ε₁ rises through zero with an ε₂ under 2, or under 5 if that zero is sharp. The strongest peak of energy loss can lie far higher. Over 8 eV ε₁ often grazes zero, so the plasmon can be many eV wide, and another zero could have counted. Its energy hasn't been tested against measurement."], "structure": {"cell": {"a": 5.27, "c": 4.575}, "sites": [["La", "2e", 0, 0.5, 0.5], ["Y", "1a", 0, 0, 0], ["Sc", "1c", 0.5, 0.5, 0], ["O", "1b", 0, 0, 0.5]], "relaxed_in": "r²SCAN+rVV10", "starting_structure": "a calculated one from the Alexandria database"}, "values": {"unscreened_plasma_energy_of_free_electrons_eV": 3.76, "least_unscreened_plasma_energy_over_polarisations_eV": 3.65, "polarisation_of_plasmon_and_onset": "none, as they are those of the mean ε", "lowest_plasmon_eV": 9.31, "interband_onset_eV": null, "reflectance_percent": {"450 nm": 58, "550 nm": 59, "633 nm": 62, "650 nm": 62}, "permittivity_at_633_nm": {"ε1": -7.5, "ε2": 17}, "interband_ε2": {"0.5 eV": 57, "0.75 eV": 45, "1 eV": 37, "1.25 eV": 28, "1.5 eV": 23, "2 eV": 17, "3 eV": 8.1, "5 eV": 4.4}, "plasmonic_quality_−ε1/ε2_at_633_nm": 0.44, "colour_CIELAB": {"L*": 82, "a*": 0, "b*": 1, "C*": 1}, "sunlight_absorbed_by_an_opaque_piece_percent": 37, "daylight_through_a_10_nm_film_percent": 28, "width_of_hyperbolic_range_eV": 0.0, "absorption_of_a_small_sphere_in_water_um2_per_um3": {"400 to 700 nm": 21, "700 to 1350 nm": 5.4}, "mean_interband_ε2_from_800_to_2500_nm": 37}, "ground_state": {"method": "r²SCAN+rVV10", "program": "dft", "energy_above_hull_meV_per_atom": 41, "magnetic_order": "none"}, "notes_on_the_results": {"notes": ["The free electrons' plasma energy is 3.76 eV (3.8 across c and 3.7 along c). The mean ε₁ first rises through zero at 7.50 eV, but with an ε₂ of 2.0 that is too damped to count as a plasmon. With such a loss a zero counts only if its width is under a fifth of its energy, and this one's width is 1.79 eV. The lowest zero that is sharp, or has little loss, is the plasmon at 9.31 eV. By axis, the lowest plasmons are: 7.38 eV (a zero at 4.28 eV is too damped) across c and none under 8 eV along c.", "The mean ε₂ of the transitions between bands is already over 1 at 0.3 eV, the lowest energy that is looked at, so no onset is given. A clear window, in which it stays under 1 just above the plasmon, is looked for only where the plasmon lies under 5 eV.", "At 633 nm, depending on the polarisation, it reflects 63% across c and 59% along c, a contrast of 4 points.", "Between 0.5 and 5 eV, a small sphere of it in water absorbs with its most prominent peak at 3.84 eV, where its cross-section for each volume is 88 μm² per μm³ and ε is −2.2 + 4.0i. The sphere's plasmon needs ε₁ near −3.5 and a small ε₂.", "From 7.38 eV to 8 eV, the highest that is looked at, ε₁ is negative for one polarisation and positive for another, and that is the widest of several such stretches. But to count as hyperbolic it has to be larger in size than ε₂ in both, and no such range is 0.05 eV wide. Within that stretch it comes nearest at 7.72 eV, where ε is 0.97 + 2.6i across c and −0.84 + 1.6i along c."]}, "run_times": {"this_property": ["r²SCAN+rVV10 single point with independent-particle optics (5 atoms, 448 k-points, 112-point k-mesh for the optics, 96 bands, k·p interpolation between the k-points): 58 s on 4 vCPUs (Intel Xeon)."]}}